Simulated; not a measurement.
{"formula": "NiSnO3", "space_group": "R-3", "property": "phonon spectrum", "method": {"name": "harmonic phonons by finite displacements in r²SCAN+U", "program": "The DFT code for the forces and phonopy 4.13 for the interpolation, with our own scripts for the force constants and sums", "known_error": "In our tests of r²SCAN on magnetic insulators, mostly with a U, the highest optical frequency at Γ, without any longitudinal shift, was typically 1% from the measured one and at worst 35% (17 crystals), and the entropy, which lacks the spins' part, up to 22% too low (4)."}, "notes": ["The force constants are from frozen waves at 4 distinct wavevectors, on a superlattice that is at least 10 Å across.", "The LO–TO splitting is from Born charges and ε∞ found by perturbation theory with PBEsol+U, on the crystal as relaxed in PBEsol+U, with a U of 6.2 eV on Ni, so the longitudinal modes and the highest frequency are less sure than the rest.", "The optical frequencies at Γ are without the shift of the longitudinal modes.", "The sums over the modes are given whether or not the crystal survives to each temperature, and leave out anharmonicity, thermal expansion and the spins' part.", "An instability between the calculated wavevectors could be missed, as could a weak one to a uniform strain.", "The Debye temperature is that of a Debye spectrum with the same mean frequency, and can lie far from the usual one, which rests on the sound waves.", "The dispersion's lines are in the reciprocal axes of the conventional cell, and run from Γ up to the wave that doubles the primitive cell. A point with * is interpolated, which is least sure for the lowest branches, and can make a real mode imaginary. At ζ = 0 the longitudinal modes have their shift for that direction.", "Wavevectors q are in the reciprocal axes of the conventional cell.", "The values leave out spin–orbit coupling.", "The remaining notes are on the crystal's structure and ground state.", "In our tests on oxides of divalent Mn or Ni, the gap in r²SCAN with a U was mostly too narrow, by up to 1.8 eV.", "r²SCAN+U can choose the wrong magnetic order, or give one to a crystal that really has none."], "caution": "The crystal's structure or ground state is in some doubt; see the notes after the results.", "structure": {"cell": {"a": 5.257, "c": 13.988}, "sites": [["Ni", "6c", 0, 0, 0.147], ["Sn", "6c", 0, 0, 0.3536], ["O", "18f", 0.0026, 0.3015, 0.251]], "relaxed_in": "r²SCAN+U (U = 2.4 eV on Ni)", "starting_structure": "a calculated one from the Materials Project"}, "values": {"has_imaginary_modes": false, "highest_frequency_cm-1": 662, "optical_frequencies_at_gamma_cm-1": [150, 201, 201, 214, 217, 217, 264, 264, 273, 297, 297, 326, 347, 347, 393, 436, 436, 457, 457, 486, 545, 545, 545, 606, 619, 619, 636], "highest_longitudinal_frequency_at_gamma_cm-1": 645, "frequencies_at_zone_boundary_cm-1": {"q = (0, 0, 3/2)": [100, 100, 127, 145, 145, 166, 209, 240, 240, 242, 258, 258, 330, 330, 336, 336, 361, 407, 440, 440, 455, 455, 558, 571, 571, 582, 597, 597, 618, 662], "q = (0, 1/2, 1)": [104, 120, 137, 158, 159, 182, 192, 193, 216, 226, 268, 285, 308, 322, 340, 343, 366, 380, 432, 469, 489, 490, 510, 535, 555, 583, 597, 627, 629, 647], "q = (1/2, 0, 1/2)": [105, 113, 113, 144, 166, 171, 220, 230, 234, 247, 247, 265, 293, 299, 327, 346, 370, 414, 445, 448, 468, 483, 500, 524, 558, 572, 628, 629, 632, 651]}, "dispersion_cm-1": {"(ζ, 0, 0)": {"ζ = 0": [0, 0, 0, 150, 201, 201, 214, 217, 217, 264, 264, 273, 297, 297, 326, 347, 383, 393, 436, 436, 457, 486, 507, 545, 545, 606, 619, 619, 636, 645], "ζ = 3/4*": [91, 104, 126, 146, 167, 174, 197, 216, 228, 251, 261, 272, 311, 316, 333, 349, 361, 398, 439, 448, 468, 483, 532, 537, 563, 575, 612, 612, 629, 655], "ζ = 3/2": [104, 120, 137, 158, 159, 182, 192, 193, 216, 226, 268, 285, 308, 322, 340, 343, 366, 380, 432, 469, 489, 490, 510, 535, 555, 583, 597, 627, 629, 647]}, "(ζ, ζ, 0)": {"ζ = 0": [0, 0, 0, 150, 201, 201, 214, 217, 217, 264, 264, 273, 297, 297, 326, 347, 383, 393, 436, 436, 457, 486, 507, 545, 545, 606, 619, 619, 636, 645], "ζ = 1/3*": [109, 120, 123, 151, 157, 172, 191, 207, 243, 249, 253, 272, 299, 310, 328, 348, 362, 407, 442, 451, 480, 489, 513, 517, 554, 576, 617, 628, 636, 646], "ζ = 1/2": [104, 120, 137, 158, 159, 182, 192, 193, 216, 226, 268, 285, 308, 322, 340, 343, 366, 380, 432, 469, 489, 490, 510, 535, 555, 583, 597, 627, 629, 647]}, "(0, 0, ζ)": {"ζ = 0": [0, 0, 0, 150, 201, 201, 214, 217, 217, 264, 264, 289, 297, 297, 347, 347, 378, 393, 436, 436, 457, 457, 545, 545, 545, 584, 619, 619, 636, 637], "ζ = 3/4*": [63, 63, 105, 144, 174, 174, 208, 229, 229, 265, 265, 270, 309, 309, 345, 345, 367, 403, 438, 438, 458, 458, 551, 555, 555, 583, 611, 611, 622, 655], "ζ = 3/2": [100, 100, 127, 145, 145, 166, 209, 240, 240, 242, 258, 258, 330, 330, 336, 336, 361, 407, 440, 440, 455, 455, 558, 571, 571, 582, 597, 597, 618, 662]}}, "density_of_states": {"bin_width_cm-1": 40, "percent_of_modes": [0, 1, 5, 8, 8, 8, 9, 7, 8, 4, 4, 8, 6, 6, 5, 10, 3]}, "mean_frequency_cm-1": 361, "mean_frequency_by_element_cm-1": {"Ni": 215, "Sn": 212, "O": 460}, "debye_temperature_of_the_mean_frequency_K": 693, "widest_gap_cm-1": 16, "branch_groups": [{"branches": 18, "range_cm-1": [0, 414], "kinetic_energy_percent": {"O": 37, "Ni": 33, "Sn": 31}}, {"branches": 12, "range_cm-1": [430, 662], "kinetic_energy_percent": {"O": 95}}], "zero_point_energy_meV_per_atom": 67.2, "vibrational_free_energy_meV_per_atom": {"50 K": 67, "100 K": 66, "200 K": 58, "298 K": 43, "600 K": -38, "1000 K": -202}, "vibrational_entropy_J_per_K_mol_atoms": {"50 K": 0.8, "100 K": 3.7, "200 K": 11.2, "298 K": 18.0, "600 K": 33.0, "1000 K": 45.1}, "isochoric_heat_capacity_J_per_K_mol_atoms": {"50 K": 2.1, "100 K": 7.0, "200 K": 14.8, "298 K": 19.0, "600 K": 23.2, "1000 K": 24.3}, "isochoric_specific_heat_at_298_K_J_per_g_K": 0.423, "mean_on_site_force_constant_N_per_m": {"Ni": 178, "Sn": 426, "O": 216}, "rms_displacement_along_one_axis_at_298_K_Å": {"Ni": 0.065, "Sn": 0.057, "O": 0.07}, "rms_displacement_along_one_axis_at_0_K_Å": {"Ni": 0.039, "Sn": 0.03, "O": 0.052}, "rms_displacement_by_axis_at_298_K_Å": {"Ni": {"c": 0.066, "perpendicular to c": 0.065}, "Sn": {"c": 0.061, "perpendicular to c": 0.055}, "O": {"c": 0.073, "perpendicular to c": 0.068}}}, "ground_state": {"method": "r²SCAN+U", "program": "dft", "energy_above_hull_meV_per_atom": 52, "magnetic_order": "antiferromagnetic"}, "notes_on_the_results": {"notes": ["The zone's boundary is listed only where a wave doubles the cell. The softest mode there has 79% of its kinetic energy on Sn and 17% on O, and moves the atoms mostly perpendicular to c. Sn moves furthest.", "The forces are those of its calculated antiferromagnetic order at 0 K.", "The remaining notes are on the crystal's structure and ground state.", "Another structure of this formula, one built by analogy with a form of PbNiO₃, in space group R3c, lies 30 meV per atom below the crystal."]}, "run_times": {"this_property": ["r²SCAN+U single point, 48 runs (spin-polarised): from 9 s (20 atoms, 108 k-points) to 1.8 min (40 atoms, 54 k-points) on 16 vCPUs, summing to 32 min.", "PBEsol+U single point, 2 runs (20 atoms, spin-polarised): 8 s (49 k-points) and 12 s (196 k-points) on 4 vCPUs.", "PBEsol+U relaxation (20 atoms, 49 k-points, spin-polarised, 4 steps): 14 s on 4 vCPUs (AMD EPYC).", "PBEsol+U single point with band energies, 3 runs (20 atoms, 196 k-points, spin-polarised): from 16 s (bands at 18 k-points) to 34 s (bands at 47 k-points) on 4 vCPUs (Intel Xeon 6975P-C), summing to 75 s.", "PBEsol+U DFPT permittivity and Born charges with their ground state (20 atoms, 64 k-points, 256-point k-mesh for the field's response in a reduced basis, spin-polarised): 2.4 min on 32 vCPUs (AMD EPYC).", "phonopy, phonon spectrum and thermal properties from given force constants (10 atoms): 6 s on 4 vCPUs (Intel Xeon).", "phonopy, phonon density of states from given force constants (10 atoms): 3 s on 4 vCPUs (Intel Xeon).", "phonopy, phonon dispersion from given force constants (10 atoms): 1 s on 4 vCPUs (Intel Xeon).", "Together these used 10 vCPU-hours."]}}